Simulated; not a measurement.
{"fragment": "AlI3", "formula": "AlI3", "face": "IrAl(110)", "about": "Part of a network of reactions for the thermal atomic layer deposition of IrAl on itself. The slab was cut from the crystal at rev-vdW-DF2's lattice (a = 3.006 Å), and is 6.5 Å thick, with its lowest 50% of atoms held and Al and Ir outermost. In rev-vdW-DF2 it had the lowest surface energy, by only 1 to 3%, of 8 endings of 5 low-index faces that aren't polar, each in its smallest cell, at chemical potentials midway between those of the film's equilibria with its two neighbouring solids. In rev-vdW-DF2's tests of this slab with Cl, CO and an adatom, a finer k-mesh than the energies' moved an energy of adsorption by up to 0.04 eV (2.2%), a wider cell (where the site was the same) by 0.02 eV (1.0%), and more held layers by 0.08 eV (4.1%), where the percentages are of those energies' mean size.", "method": "Plane-wave PAW DFT. rev-vdW-DF2 made the structures and vibrations, from starts that learned potentials proposed, and r²SCAN+rVV10, optB88-vdW and RPBE are single points on those structures. optB88-vdW is close kin to rev-vdW-DF2, so their agreement shows little, and RPBE has no dispersion, so it binds large fragments too weakly. A star marks what is adsorbed. Each fragment is alone in its cell on a clean face, where a film that grows is crowded and rough. Energies are electronic, with no zero-point energy unless they say so. The slab is Al32Ir32, with its lowest 32 atoms held, in a cell of 1.02 nm² by 25 Å, with a dipole correction. Its k-mesh is 2×2 shifted for structures and 3×3 for energies, which are extrapolated from a Gaussian smearing of 0.2 eV. Each energy had a search for lower electronic states. rev-vdW-DF2's also tested for a magnet, and the other methods have spin only where it found one. Free molecules and solids were relaxed in rev-vdW-DF2 too, in cells and meshes of their own, and each method has one cutoff for them and the slab. Atoms count as bonded within 1.22 times the sum of their covalent radii plus 0.1 Å, and hollows of different stacking aren't told apart. Wavenumbers are with the slab held still, so by the reduced mass the stretch of a bond to one of its atoms is too low, by up to about half where that atom is much the lighter.", "search": "The learned potential PET-MAD relaxed 112 starts, which were made by bringing the free molecule down onto the face, and as that could put its centre on the slab, 48 more that were docked. It then tried 64 changes to the lowest. Another learned potential relaxed 144 more starts. DFT relaxed 3 of the proposed structures.", "known_errors": ["Against 9 binding energies of H, O and small molecules on Ru, Rh and Ir, derived from measurements, the mean absolute error was 0.33 eV (29% of the mean size) in rev-vdW-DF2, 0.49 (43%) in r²SCAN+rVV10, 0.33 (29%) in optB88-vdW and 0.29 (25%) in RPBE. In rev-vdW-DF2, all of them were too strong. RPBE's error is mostly that of NH₃ and two alkanes, which it binds too weakly or not at all. In rev-vdW-DF2, 7 differences between them of over 0.2 eV (0.61 on average) were 25% off, and 100% had the right sign. So rev-vdW-DF2 missed our pass mark (0.2 eV and 25%, with differences under 50% off and 85% right in sign). Trends between faces are barely tested. No measured case had a halogen, a precursor or a large ligand, or was on Mo or a compound.", "In all 26 whole reactions that were checked against tabulated enthalpies (of metal halides, carbonyls and RuO₄), all four methods put the way from the gaseous precursor to the film too far uphill, by a mean 1.6 to 1.9 eV a molecule (47% to 57% of the mean size). Their spread doesn't show this error, and how it's shared among the steps is unknown.", "A random 75 early fragments were searched again, about three times as hard and from another seed. In rev-vdW-DF2 that found a state over 0.1 eV lower (3% of a mean formation energy) in 6 of them, by at most 0.8 eV. The larger ones among them had had about 50 to 65 starts on PET-MAD, where later ones have 112."], "first_starts_that_became_something_else_on_PET-MAD": {"AlI* + 2 I*": 34, "AlI2* + I*": 27}, "adsorption_energy_eV": {"reaction": "AlI3(g) → AlI3*", "rev-vdW-DF2": -3.26, "r²SCAN+rVV10": -3.6, "optB88-vdW": -3.19, "RPBE": -1.97, "range": "1.63 eV, 54% of their mean size (0.41 eV without RPBE)", "signs": "agree"}, "formation_energy_eV": {"reaction": "Al(solid) + 3 HI(g) → AlI3* + 1.5 H2(g)", "rev-vdW-DF2": -5.98, "r²SCAN+rVV10": -6.44, "optB88-vdW": -6.14, "RPBE": -4.64, "range": "1.80 eV, 31% of their mean size (0.46 eV without RPBE)", "signs": "agree"}, "desorption": {"about": "Whole, by detailed balance with an ideal gas, assuming that every collision sticks with no barrier, on 15 sites a nm². It may react sooner. The adsorbate's atoms vibrate harmonically on a rigid slab, with imaginary modes and those under 50 cm⁻¹ raised to that, which understates the entropy of what is loosely bound.", "°C": [200, 300, 400], "rev-vdW-DF2_zero_point_change_on_adsorbing_eV": 0.01, "free_energy_of_adsorption_at_10_Pa_eV": {"rev-vdW-DF2": [-1.89, -1.62, -1.35], "r²SCAN+rVV10": [-2.23, -1.96, -1.69], "optB88-vdW": [-1.82, -1.55, -1.28], "RPBE": [-0.6, -0.32, -0.06]}, "log10_rate_constant_per_s": {"rev-vdW-DF2": [-16.5, -10.7, -6.6], "r²SCAN+rVV10": [-20.2, -13.7, -9.2], "optB88-vdW": [-15.7, -10.0, -6.0], "RPBE": [-2.7, 0.7, 3.1], "range": [17.5, 14.4, 12.3], "range_without_RPBE": [4.5, 3.7, 3.2]}}, "in_rev-vdW-DF2": {"bonded": "Al to 1 Al and 1 Ir; I to 1 Ir; I to 1 Al and 1 Ir", "bonds_to_the_slab_Å": {"Al1–Ir(s)": [2.4], "Al1–Al(s)": [3.15], "I3–Ir(s)": [2.78], "I4–Ir(s)": [2.77], "I4–Al(s)": [3.22]}, "own_bonds_Å": {"Al1–I2": 2.51, "Al1–I3": 2.75, "Al1–I4": 2.93}, "bader_charge_e": 0.4, "bader_charges_e": {"Al1": 1.9, "I2": -0.7, "I3": -0.42, "I4": -0.38}, "work_function_eV": {"clean": 5.22, "with_it": 5.27}, "d_band_centre_of_the_bonded_atoms_when_clean_eV": -1.69, "largest_move_of_a_slab_atom_Å": 0.16, "wavenumbers_cm-1": "22 23 27 38 62 70 95 104 110 164 235 411", "poses_and_their_eV_above_it_on_the_structures_mesh": [["Al to 1 Al and 1 Ir; I to 1 Ir; I to 1 Al and 1 Ir", 0.0], ["Al to 2 Al and 1 Ir; I to 1 Ir (×3)", 0.18], ["Al to 1 Ir; I to 1 Ir (×2)", 0.43]], "structure_Å": "Al1 0.00 0.00 2.16; I2 1.29 0.59 4.23; I3 -1.26 -2.39 2.63; I4 -2.33 1.75 2.44; Al(s) -2.12 -0.13 -0.16; Ir(s) 0.50 -0.11 -0.18; Ir(s) -1.22 -2.60 -0.14; Ir(s) -3.00 2.34 -0.18"}, "run_times": ["a search for a fragment's poses with the learned potential PET-MAD (68 atoms): 512 s on 16 vCPUs (AMD EPYC).", "relaxations with a learned potential, and not DFT (68 atoms): 26 s on one shared H100.", "rev-vdW-DF2 relaxation of a slab, 4 runs (64 to 68 atoms): 18 to 123 s each on 16 vCPUs (AMD EPYC, Intel Xeon).", "rev-vdW-DF2 single point on a slab, with a search for lower electronic states, 3 runs (64 to 68 atoms): 13 to 180 s each on 16 vCPUs (AMD EPYC).", "r²SCAN+rVV10 single point on a slab, with a search for lower electronic states, 2 runs (64 to 68 atoms): 79 to 87 s each on 16 vCPUs (AMD EPYC).", "optB88-vdW single point on a slab, with a search for lower electronic states, 2 runs (64 to 68 atoms): 30 to 331 s each on 16 vCPUs (AMD EPYC, Intel Xeon).", "RPBE single point on a slab, with a search for lower electronic states, 2 runs (64 to 68 atoms): 19 to 315 s each on 16 vCPUs (AMD EPYC, Intel Xeon).", "rev-vdW-DF2 force constants of an adsorbate by finite differences in the DFT code (68 atoms): 778 s on 16 vCPUs (Intel Xeon)."]}